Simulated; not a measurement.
{"formula": "IrAu2Sn6", "space_group": "Immm", "property": "Mössbauer parameters", "of": {"nucleus": "193Ir"}, "method": {"name": "r²SCAN", "program": "dft", "known_error": "These runs use's own PAW data, which differ from the ground state's."}, "notes": ["Spin–orbit coupling is left out, which can move the gradients at and beside Ir, Au and Sn. In our tests it moved some heavy elements' by next to nothing, and Bi's in Bi₂Se₃ by over half.", "The remaining notes are on the crystal's structure and ground state.", "r²SCAN puts grey tin, the reference for Sn, about 0.1 eV per atom too far below white tin, the metal (against the real difference in Mehl et al., arXiv:2010.07168). So a metal's formation energy can be about 0.1 eV too high for each Sn atom, as our fit to measured intermetallics also finds, with a wide scatter. That changes its energy above the hull only where elemental Sn is a competing phase."], "structure": {"cell": {"a": 4.668, "b": 6.639, "c": 13.852}, "sites": [["Ir", "2a", 0, 0, 0], ["Au", "4i", 0, 0, 0.3367], ["Sn", "4h", 0, 0.2656, 0.5], ["Sn", "8l", 0, 0.2452, 0.1622]], "relaxed_in": "r²SCAN", "starting_structure": "a calculated one from the Alexandria database"}, "values": {"sites": {"Ir": {"isomer_shift_mm_per_s": -0.64, "quadrupole_splitting_mm_per_s": -0.19, "Vzz_1e21_V_per_m2": -1.21, "asymmetry": 0.47, "Vzz_axis": "along b"}}}, "ground_state": {"method": "r²SCAN", "program": "dft", "energy_above_hull_meV_per_atom": 45, "magnetic_order": "none"}, "notes_on_the_results": {"notes": ["The parameters are for atoms at rest. Velocities are for the γ ray of 73 keV. The splitting has the sign of eQVzz, for the ground level's tabulated quadrupole moment Q of +751 mb (Stone, IAEA, INDC(NDS)-0833, 2021).", "At Ir, a coarser mesh of k-points changes the quadrupole splitting by 0.02 mm/s.", "By Löwdin's projections in the DFT code, Ir's d orbitals hold 8.24 electrons, and dxy + dx²−y² − (dxz + dyz)/2 − dz² is −0.04, with z along the axis of Vzz. These counts move charge from anions to cations, so they compare only between sites with like neighbours, and to about 0.03 electron. A positive imbalance makes Vzz more positive, but uneven p orbitals, which aren't counted, often outweigh it.", "The isomer shift is against Ir metal, from the density at the nucleus by a straight line that is fitted to the measured shifts of 7 sites. So few sites make the known error itself unsure, and five of them are complex ions, which we calculated in salts of our own choice."]}, "run_times": {"this_property": ["r²SCAN single point with electric field gradients (9 atoms, 2,000 k-points): 2.0 min on 4 vCPUs (Intel Xeon).", "r²SCAN single point with electric field gradients on a coarser k-mesh as a check (9 atoms, 960 k-points): 1.7 min on 4 vCPUs (Intel Xeon).", "r²SCAN single point (9 atoms, 432 k-points): 38 s on 4 vCPUs (AMD EPYC).", "Together these used 18 vCPU-minutes."]}}